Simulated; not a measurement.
{"formula": "Ti8ZnC4", "space_group": "C2/m", "property": "Bader charges", "method": {"name": "r²SCAN, with Bader's analysis of the density", "program": "our DFT code", "known_error": "In our tests on over 100 crystals, our DFT code's and VASP's mean charges of an element differed by 0.01 e in the median, and by about 0.3 e at most, in perchlorates, where our DFT code's match a calculation with all the electrons."}, "notes": ["Sites are numbered by element in the order of the structure's list, and are given only where an element's atoms differ by 0.05 e or more.", "A Bader charge is not an oxidation state: in a salt it's usually smaller, and in an alloy it also counts how the atoms share the space.", "Our own script averages the atoms' charges, and gives any maximum of the density on a bond between two like atoms of a non-metal or metalloid to those atoms.", "Electrons between the atoms, as in an electride, count as an atom's unless the density has a maximum there.", "The remaining notes are on the crystal's structure and ground state.", "The crystal's structure is within 0.1 Å of space group I4/m."], "structure": {"cell": {"a": 14.93, "b": 3.112, "c": 10.547, "beta": 134.88}, "sites": [["Ti", "4i", 0.0428, 0, 0.7016], ["Ti", "4i", 0.3126, 0, 0.9597], ["Ti", "4i", 0.3521, 0, 0.6655], ["Ti", "4i", 0.3427, 0, 0.3855], ["Zn", "2a", 0, 0, 0], ["C", "4i", 0.154, 0, 0.4763], ["C", "4i", 0.3228, 0, 0.1685]], "relaxed_in": "r²SCAN", "starting_structure": "a calculated one from the Alexandria database"}, "values": {"mean_charges_e": {"Ti": 1.29, "Zn": -1.24, "C": -2.26}, "charges_of_unlike_sites_e": {"Ti1": 1.2, "Ti2": 1.37, "Ti3": 1.37, "Ti4": 1.2}, "mean_basin_volumes_Å3": {"Ti": 11.5, "Zn": 25.3, "C": 14.1}}, "ground_state": {"method": "r²SCAN", "program": "our DFT code", "energy_above_hull_meV_per_atom": 44, "magnetic_order": "none"}, "run_times": {"this_property": ["Our DFT code, r²SCAN single point with Bader charges (13 atoms, 576 k-points): 20 s on 16 vCPUs (AMD EPYC)."]}}